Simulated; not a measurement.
{"formula": "V3Cr2Rh", "space_group": "P4/mmm", "property": "electric field gradients and quadrupole couplings", "method": {"name": "r²SCAN", "program": "dft", "known_error": "In our tests on 74 crystals, none a known magnet or with a U, 83 quadrupole couplings lay typically 10% from the measured ones, but small ones can be far off, and in four salts with nearly degenerate d orbitals Fe's Mössbauer splittings were mostly 1.6 to 3 times too large."}, "notes": ["The gradients are for atoms at rest. Vzz is the tensor's principal value of largest size. A coupling is the size of eQVzz/h, for the isotope's tabulated quadrupole moment Q (Stone, IAEA, INDC(NDS)-0833, 2021). A site's number counts its element's sites in the structure's order.", "The gradients are those of the magnetic state, whose order, uneven filling of the orbitals or slight distortion can give a site a gradient or an asymmetry that the structure's symmetry forbids. Where it makes a site's atoms differ, the largest is given. An NQR line leaves out the hyperfine field of that order, which would split it.", "The remaining notes are on the crystal's structure and ground state.", "r²SCAN puts the magnetic metals Cr, Fe and Co too low in energy beside many of their compounds, so one that has been made can seem unstable, most of all where that element is among its competing phases.", "r²SCAN can give a metal moments that are too large, or that the real one lacks, and can choose the wrong order."], "caution": "Some of these results are doubtful; see the notes after them.", "values": {"sites": {"V1": {"Vzz_1e21_V_per_m2": -0.53, "asymmetry": 0.0, "Vzz_axis": "along c", "isotope": "51V", "quadrupole_coupling_size_MHz": 0.667, "highest_NQR_line_MHz": 0.143}, "V2": {"Vzz_1e21_V_per_m2": -0.13, "asymmetry": 0.0, "Vzz_axis": "along c", "isotope": "51V", "quadrupole_coupling_size_MHz": 0.167, "highest_NQR_line_MHz": 0.036}, "Cr": {"Vzz_1e21_V_per_m2": 1.49, "asymmetry": 0.0, "isotope": "53Cr", "quadrupole_coupling_size_MHz": 5.39, "highest_NQR_line_MHz": 2.7}, "Rh": {"Vzz_1e21_V_per_m2": -3.96, "asymmetry": 0.0}}}, "structure": {"cell": {"a": 2.95, "c": 8.962}, "sites": [["V", "1a", 0, 0, 0], ["V", "2g", 0, 0, 0.3225], ["Cr", "2h", 0.5, 0.5, 0.1652], ["Rh", "1d", 0.5, 0.5, 0.5]], "relaxed_in": "r²SCAN", "starting_structure": "a calculated one from the Alexandria database"}, "ground_state": {"method": "r²SCAN", "program": "dft", "energy_above_hull_meV_per_atom": 71, "magnetic_order": "ferrimagnetic"}, "notes_on_the_results": {"notes": ["At V2, a coarser mesh of k-points changes the gradient by 6%.", "By Löwdin's projections, V1's d orbitals hold 3.90 electrons, and dxy + dx²−y² − (dxz + dyz)/2 − dz² is 0.00, with z along the axis of Vzz; V2's d orbitals hold 3.87 electrons, and dxy + dx²−y² − (dxz + dyz)/2 − dz² is 0.00, with z along the axis of Vzz. These counts move charge from anions to cations, so they compare only between sites with like neighbours, and to about 0.03 electron. A positive imbalance makes Vzz more positive, but uneven p orbitals, which aren't counted, often outweigh it.", "At Cr and Rh, a coarser mesh of k-points may change the gradient by up to a quarter, or by 0.04 × 10²¹ V/m² where it is small."]}, "run_times": {"this_property": ["r²SCAN single point with electric field gradients, 2 runs (6 atoms, spin-polarised): 35 s (2,250 k-points) and 68 s (5,120 k-points) on 16 vCPUs (AMD EPYC).", "r²SCAN single point (6 atoms, 1,152 k-points, spin-polarised): 73 s on 4 vCPUs (AMD EPYC).", "Together these used 32 vCPU-minutes."]}}